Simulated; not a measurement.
{"formula": "AlGeP", "space_group": "P3m1", "property": "surface energy and band edges", "of": {"face": "(1 0 -1 1)", "terminations": ["Ge, with Al at 0.83 Å beneath it as cut", "Al, with P at 0.79 Å beneath it as cut"]}, "method": {"name": "r²SCAN on a slab, with HSE06 for the band edges that are marked so", "program": "dft", "known_error": "In our tests on ten faces, ionisation energies were on average 0.4 eV off in HSE06 and 0.8 in r²SCAN, and up to 1.1 and 1.7 too low (MgO), and seven faces' affinities 0.3 and 0.4 eV off on average, and up to 0.9 and 1.2; the surface energy is untested."}, "notes": ["The band edges given are the crystal's own.", "Broken Ge–Ge bonds may be left dangling, and a face that rebonds can have a far lower energy and other band edges.", "The surface stress is rough: in our test on one face of a metal, it went from 0.8 to 1.9 N/m with the mesh and the thickness.", "The cut breaks 7.5 Al–P (2.39 to 2.40 Å) and 5.0 Ge–Ge (2.42 Å) bonds per nm², for the two new faces together.", "The slab's two sides differ, so its energy and stress are their means, and any pair of numbers is in the order of the terminations.", "The slab is bare and stoichiometric. A learned potential (PET-OMat) chose its cut and starting positions, from which r²SCAN relaxed it, with its middle held. A reconstruction may have been missed."], "caution": "Some of these results are doubtful; see the notes after them.", "structure": {"cell": {"a": 3.92, "c": 9.641}, "sites": [["Al", "1a", 0, 0, 0], ["Al", "1b", "1/3", "2/3", 0.3268], ["Ge", "1a", 0, 0, 0.7411], ["Ge", "1c", "2/3", "1/3", 0.6521], ["P", "1b", "1/3", "2/3", 0.0816], ["P", "1c", "2/3", "1/3", 0.4067]], "relaxed_in": "r²SCAN", "starting_structure": "a calculated one from the Alexandria database", "slab": {"atoms": 84, "thickness_A": 22.4, "surface_cell": {"a": 7.84, "b": 10.41, "gamma": 79.1}}}, "values": {"mean_surface_energy_J_per_m2": 1.35, "ionisation_energy_eV": [4.99, 5.54], "electron_affinity_eV": [3.99, 4.54], "ionisation_energy_hse06_eV": [5.02, 5.8], "electron_affinity_hse06_eV": [3.74, 4.51], "work_function_eV": [4.55, 5.1], "mean_tensile_surface_stress_averaged_over_directions_N_per_m": 0.5, "outer_atoms_move_out_from_slab_middle_A": [{"Ge": {"least": -0.34, "greatest": 0.34}}, {"Al": -1.94}]}, "ground_state": {"method": "r²SCAN", "program": "dft", "energy_above_hull_meV_per_atom": 63, "magnetic_order": "none"}, "notes_on_the_results": {"notes": ["Relaxing forms new P–P bonds of 2.26 Å, and doubles the face's cell.", "It moves Al atoms by up to 2.1 Å, so the values are of a face that has rearranged, and may no longer end as it was cut.", "The slab has next to no gap, because its faces have states of their own or charge passes between them. Moments or a larger reconstruction could open a gap and lower the energy.", "HSE06 was run on a mesh that is coarse for a slab with no gap, so its band edges are less sure.", "Another cut of this face gives 1.37 J/m², as the mean of its two sides.", "Another cut of this face, which the learned potential puts about as low or lower, wasn't calculated to the end or failed a check.", "The remaining notes are on the crystal's structure and ground state.", "At its size, the gap in r²SCAN is typically 20 to 40% too narrow, by our tests, and can be under half the real one."]}, "run_times": {"this_property": ["The learned potential PET-OMat, first guess at the structure, which DFT may not use (6 atoms): 6 s on 4 vCPUs (AMD EPYC).", "The learned potential PET-OMat, screening and relaxations of candidate slabs, 6 runs (at most 128 atoms): from 29 s (1 face) to 4.8 min (14 faces) on 16 vCPUs, summing to 9.7 min.", "r²SCAN relaxation in a fixed cell, 8 runs (cell with vacuum): from 23 s (36 atoms, 6 k-points, 6 steps) to 4.7 min (84 atoms, 20 k-points, 8 steps) on 16 vCPUs (AMD EPYC), summing to 15 min.", "r²SCAN single point, 23 runs: from 14 s (18 atoms, 196 k-points, cell with vacuum) to 4.0 min (84 atoms, 42 k-points, cell with vacuum) on 16 vCPUs (AMD EPYC), summing to 34 min.", "r²SCAN single point, 8 runs: from 6 s (6 atoms, 108 k-points) to 63 s (6 atoms, 1,764 k-points) on 4 vCPUs (AMD EPYC), summing to 2.6 min.", "r²SCAN single point (6 atoms, 270 k-points): 20 s on 4 vCPUs (Intel Xeon 6975P-C).", "r²SCAN single point with band energies, 2 runs (bands at 17 k-points, cell with vacuum): 65 s (54 atoms, 15 k-points) and 4.6 min (84 atoms, 42 k-points) on 16 vCPUs (AMD EPYC).", "r²SCAN single point with band energies, 2 runs (6 atoms, bands at 1 k-point): 5 s (81 k-points) and 6 s (144 k-points) on 4 vCPUs (AMD EPYC).", "HSE06 single point, 4 runs: from 9 s (6 atoms, 144 k-points) to 3.1 min (60 atoms, 6 k-points, cell with vacuum) on 16 vCPUs (AMD EPYC), summing to 7.5 min.", "Together these used 20 vCPU-hours.", "These runs were for 8 cuts of its faces together."]}}